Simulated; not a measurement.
{"material": "amorphous Zr₃₈La₂₉Hf₁₉Nb₁₄ oxide", "family": "optical oxide films and glasses", "design": {"base": "Zr", "second": "Nb", "second_percent": 14, "third": "Hf", "third_percent": 19, "fourth": "La", "fourth_percent": 29}, "nominal_atomic_percent": {"Hf": 6.5, "La": 9.91, "Nb": 4.79, "O": 65.81, "Zr": 12.99}, "method": "One cell of this glass, which learned potentials quenched from the melt and DFT then relaxed. One cell's values scatter about the glass's. Springs kept the hot anions from pairing. So fast a quench leaves more disorder than a real glass has, and the composition may really crystallise or unmix. VASP then calculated the cells in r²SCAN+rVV10 at one k-point, without spin. A cell counts as relaxed if no force is over 0.15 eV/Å. A learned potential proposes how the ions follow a strain or a field, and directions in which it slides are pinned. That can leave one cell's modulus a fifth too high. The moduli are Voigt's averages, an upper bound. Neighbours are counted within 1.32 times the cation's usual distance to its three nearest anions, and their means are over the cations. The mean bond length averages each kind of bond's median. The formation energy is from the elements' crystals and molecules, whose runs had their own cutoff and k-meshes, with no correction. The electrons' responses are plain r²SCAN's. The spectrum is of independent electrons on a finer mesh, with the empty bands raised by HSE06's shift. Tauc's line is fitted where α is 30,000 to 200,000 per cm, and no gap is given where it ends well below the cells' lowest transitions. The index is at 633 nm, from ε∞ in a finite field, with that spectrum's dispersion.", "check_against_measurements": {"summary": "Against measurements on dense films and bulk glasses of oxides and oxynitrides, this method's mean error, and its root-mean-square error in a change, were: density 1% low and 5% (45 cases); Young's modulus 18% low and 21% (29 cases); index 1% high and 3% (34 cases); dielectric constant κ 3% low and 37% (76 cases); Tauc gap 13% low and 23% (31 cases, and 1 with no value). Over amorphous materials of all sorts, they were 1% high and 2% for 50 bond lengths, and 1% high and 13% for 53 coordination numbers. No formation energy or thermal conductivity was compared.", "properties": {"density": {"bar": "met", "least_change_taken_as_resolved": "12%"}, "Young's modulus": {"bar": "missed, with an error in a change of 21% (23% among films), against a bar of 11% and 64% for predicting no change", "least_change_taken_as_resolved": "26%"}, "refractive index": {"bar": "missed, with an error in a change of 4.1% among films, against a bar of 3.5% and 19% for predicting no change", "least_change_taken_as_resolved": "7%"}, "dielectric constant κ": {"bar": "missed, with an error in a change of 37% (45% among films), against a bar of 15% and 90% for predicting no change", "least_change_taken_as_resolved": "57%"}, "Tauc gap": {"bar": "missed, with an error in a change of 23%, against a bar of 9% and 39% for predicting no change", "least_change_taken_as_resolved": "26%"}, "mean bond length": {"bar": "missed, with an error in a change of 2.7% among films, against a bar of 2% and 22% for predicting no change", "least_change_taken_as_resolved": "4%"}, "mean coordination number": {"bar": "missed, with an error in a change of 13% (15% among films), against a bar of 10% and 69% for predicting no change", "least_change_taken_as_resolved": "17%"}}}, "known_limit": "In the comparison with measurements, five of nine films with much La or Zr had a calculated κ of 1.6 to 1.8 times the measured one, though two of LaLuO₃ had a third too little. So a rise in κ that comes from adding either may not be real.", "atoms_in_the_cell": {"Hf": 7, "La": 10, "Nb": 4, "O": 65, "Zr": 13}, "density_g_per_cm3": 6.434, "youngs_modulus_gpa": 119.363, "mean_coordination": 6.559, "mean_bond_length_angstrom": 2.243, "formation_energy_ev_per_atom": -3.638, "static_dielectric_constant": 24.492, "refractive_index": 2.13, "tauc_gap_ev": 4.79, "bulk_modulus_gpa": 109.479, "shear_modulus_gpa": 45.272, "electronic_dielectric_constant": 4.382, "hse06_gap_between_levels_at_gamma_ev": 4.604, "failures": [], "structure_from_the_learned_potential": {"cubic_cell_side_angstrom": 11.033, "positions_angstrom": {"Hf": [[6.913, 0.42, 3.574], [8.924, 0.636, 6.358], [8.991, 4.404, 8.856], [3.549, 9.854, 4.188], [1.18, 1.449, 5.92], [10.891, 3.588, 0.838], [7.217, 6.055, 0.302]], "La": [[3.607, 6.39, 0.297], [0.773, 0.117, 1.955], [5.741, 4.159, 2.889], [9.06, 7.931, 8.048], [2.566, 4.255, 7.615], [1.314, 8.991, 6.596], [6.826, 5.458, 6.092], [10.848, 1.302, 9.147], [7.549, 1.859, 0.583], [4.058, 0.445, 8.905]], "Nb": [[2.873, 3.015, 0.281], [0.221, 6.846, 0.871], [1.525, 6.568, 4.463], [1.755, 9.131, 9.876]], "O": [[0.703, 1.638, 3.887], [5.725, 0.44, 7.267], [1.886, 1.965, 7.716], [9.205, 0.278, 4.205], [2.052, 8.347, 4.125], [3.308, 2.326, 4.795], [1.183, 2.858, 10.359], [8.413, 7.305, 3.768], [5.117, 0.063, 4.73], [0.432, 8.337, 8.686], [6.554, 4.123, 10.941], [10.189, 8.817, 5.61], [10.858, 3.989, 2.974], [6.203, 1.851, 9.525], [3.696, 1.415, 0.102], [4.228, 8.81, 5.881], [4.867, 5.415, 7.676], [0.696, 10.54, 10.618], [1.779, 7.922, 0.536], [2.239, 10.84, 5.404], [8.651, 1.353, 8.173], [10.114, 7.934, 10.966], [5.698, 6.648, 10.042], [7.235, 1.354, 5.43], [3.679, 4.192, 9.99], [8.014, 10.024, 7.174], [6.648, 7.628, 6.996], [2.955, 10.822, 2.504], [2.533, 5.327, 3.576], [10.0, 1.884, 1.642], [9.844, 5.401, 1.013], [7.983, 9.054, 9.674], [5.761, 3.612, 5.097], [8.817, 4.258, 4.594], [7.145, 9.435, 4.454], [5.46, 9.412, 8.436], [7.296, 3.939, 7.97], [3.637, 3.842, 1.815], [8.475, 6.082, 9.716], [3.12, 7.48, 9.209], [1.552, 2.512, 1.691], [7.673, 5.197, 2.19], [9.494, 3.186, 10.41], [10.929, 0.181, 6.912], [10.788, 3.918, 8.016], [10.09, 2.327, 5.765], [0.108, 6.947, 2.714], [9.123, 5.674, 7.117], [7.704, 2.294, 2.946], [8.814, 0.235, 10.518], [2.31, 10.116, 8.355], [1.273, 3.727, 5.575], [2.002, 6.48, 6.234], [5.58, 1.141, 2.188], [4.433, 2.733, 7.628], [1.329, 5.239, 0.481], [4.955, 9.132, 2.654], [7.751, 10.476, 2.023], [7.582, 7.856, 1.221], [6.068, 10.749, 10.793], [10.196, 9.461, 2.185], [5.46, 6.363, 1.597], [10.764, 6.019, 4.897], [3.426, 9.82, 10.747], [5.796, 6.268, 4.185]], "Zr": [[5.657, 3.718, 9.089], [10.359, 4.388, 6.054], [6.013, 9.608, 6.328], [9.596, 2.357, 3.655], [4.975, 7.402, 8.38], [7.248, 10.89, 9.029], [8.728, 9.45, 0.546], [2.061, 3.278, 3.563], [9.417, 5.636, 3.14], [9.235, 9.187, 3.965], [4.647, 10.642, 1.173], [6.407, 7.664, 2.984], [5.144, 1.923, 5.863]]}}, "structure_relaxed_by_dft": {"cubic_cell_side_angstrom": 11.056, "positions_angstrom": {"Hf": [[6.924, 0.417, 3.58], [8.95, 0.644, 6.374], [9.008, 4.397, 8.865], [3.564, 9.878, 4.193], [1.189, 1.452, 5.937], [10.912, 3.6, 0.839], [7.216, 6.066, 0.287]], "La": [[3.61, 6.385, 0.278], [0.769, 0.13, 1.957], [5.767, 4.179, 2.89], [9.081, 7.931, 8.077], [2.567, 4.274, 7.63], [1.356, 9.021, 6.616], [6.824, 5.466, 6.114], [10.878, 1.292, 9.163], [7.565, 1.843, 0.591], [4.05, 0.44, 8.923]], "Nb": [[2.879, 3.013, 0.29], [0.215, 6.854, 0.88], [1.507, 6.596, 4.465], [1.733, 9.138, 9.914]], "O": [[0.703, 1.64, 3.902], [5.74, 0.439, 7.286], [1.901, 1.965, 7.731], [9.222, 0.283, 4.22], [2.082, 8.37, 4.152], [3.305, 2.331, 4.822], [1.175, 2.82, 10.406], [8.447, 7.344, 3.74], [5.133, 0.063, 4.741], [0.439, 8.334, 8.704], [6.538, 4.127, 10.988], [10.254, 8.837, 5.612], [10.877, 3.994, 2.978], [6.244, 1.852, 9.535], [3.732, 1.425, 0.093], [4.244, 8.84, 5.901], [4.866, 5.428, 7.697], [0.667, 10.541, 10.658], [1.79, 7.917, 0.53], [2.258, 10.868, 5.415], [8.678, 1.373, 8.18], [10.151, 7.958, 10.991], [5.71, 6.661, 10.046], [7.246, 1.328, 5.448], [3.659, 4.191, 10.0], [8.045, 10.048, 7.187], [6.661, 7.648, 7.009], [2.96, 10.843, 2.515], [2.528, 5.338, 3.61], [10.026, 1.896, 1.644], [9.872, 5.423, 1.031], [8.003, 9.075, 9.69], [5.792, 3.596, 5.103], [8.832, 4.265, 4.592], [7.174, 9.46, 4.461], [5.481, 9.438, 8.451], [7.295, 3.945, 8.001], [3.659, 3.858, 1.806], [8.509, 6.072, 9.752], [3.127, 7.523, 9.22], [1.562, 2.542, 1.709], [7.684, 5.255, 2.189], [9.514, 3.205, 10.433], [10.951, 0.188, 6.918], [10.818, 3.927, 8.028], [10.104, 2.336, 5.772], [0.138, 6.96, 2.735], [9.124, 5.67, 7.132], [7.713, 2.296, 2.957], [8.836, 0.231, 10.528], [2.269, 10.17, 8.406], [1.267, 3.723, 5.594], [1.957, 6.499, 6.253], [5.594, 1.132, 2.191], [4.447, 2.735, 7.653], [1.318, 5.245, 0.473], [4.981, 9.167, 2.667], [7.776, 10.5, 2.022], [7.598, 7.872, 1.193], [6.081, 10.773, 10.812], [10.227, 9.487, 2.196], [5.46, 6.393, 1.592], [10.764, 6.025, 4.906], [3.416, 9.858, 10.77], [5.833, 6.29, 4.188]], "Zr": [[5.66, 3.71, 9.115], [10.377, 4.394, 6.062], [6.041, 9.634, 6.339], [9.612, 2.362, 3.658], [4.98, 7.431, 8.384], [7.263, 10.916, 9.042], [8.75, 9.473, 0.542], [2.061, 3.29, 3.585], [9.443, 5.653, 3.155], [9.269, 9.214, 3.978], [4.645, 10.661, 1.168], [6.434, 7.682, 2.969], [5.154, 1.921, 5.881]]}}, "run_times": ["melt and quench on the learned potential PET-MAD-S 1.6 (with VASP's single points, to correct its pressure), 6 runs (97 to 103 atoms): 4,197 to 6,895 s each on 4 vCPUs (AMD EPYC, Intel Xeon).", "r²SCAN+rVV10 relaxation in VASP, 6 runs (97 to 103 atoms): 383 to 1,221 s each on 16 vCPUs (AMD EPYC, Intel Xeon).", "r²SCAN response to a field in VASP, 4 runs (97 to 103 atoms): 2,006 to 5,385 s each on 16 vCPUs (AMD EPYC, Intel Xeon).", "r²SCAN+rVV10 force constants in VASP, 4 runs (97 to 103 atoms): 628 to 1,147 s each on 16 vCPUs (AMD EPYC, Intel Xeon).", "r²SCAN+rVV10 elastic constants in VASP, 6 runs (97 to 103 atoms): 1,454 to 3,509 s each on 16 vCPUs (AMD EPYC, Intel Xeon).", "HSE06 levels in VASP, 4 runs (97 to 103 atoms): 402 to 541 s each on 16 vCPUs (AMD EPYC, Intel Xeon).", "r²SCAN optical spectrum in VASP, 4 runs (97 to 103 atoms): 783 to 1,644 s each on 16 vCPUs (AMD EPYC, Intel Xeon).", "r²SCAN response to a field in VASP (again, by damped steps, as the Born charges had missed their sum rule) (103 atoms): 3,562 s on 16 vCPUs (Intel Xeon)."]}